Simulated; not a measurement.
{"step": "Si• + NH₃ → Si–NH₂ + H", "site": "a dangling bond on Si, backed by two C and one N", "place": "0.6 Å into the 4H-SiC from interface 2, 4H-SiC(11-20) under nitrided SiO₂", "stack": "nitrided SiO₂ on 4H-SiC(11-20)", "series": ["a molecule that passivates one dangling bond and frees an H atom (at H164, a dangling bond on Si, backed by two C and one N) in a stack of nitrided SiO₂ on 4H-SiC(11-20), by the molecule", "the step X• + NH₃ → X–NH₂ + H (X is the site's own atom), at the dangling bonds in a stack of nitrided SiO₂ on 4H-SiC(11-20)"], "model": "The clean cell has 251 atoms and is 10.7 × 10.1 Å in the plane. It repeats 15 Å of 4H-SiC and 12 Å of amorphous SiO₂, with no vacuum. In the plane the 4H-SiC has r²SCAN's lattice constant (a = 3.078 Å). The film is one small, fully bonded network of about 2.3 g/cm³, which stands in for the glass. Each face has seven Si–O and one C–Si bonds to the film, with six threefold N atoms in place of C. The cell is one of 48 networks that were annealed by switching bonds under a model of springs, with four H atoms on chosen sorts of site. The learned potential PET-MAD relaxed the lowest, and r²SCAN chose among eight for a low energy, a clean gap, a small field in the channel and a usual density. The cell was aged until 47 anneals and pushes with PET-MAD proposed nothing that r²SCAN put 0.01 eV lower. r²SCAN then relaxed its atoms and its period. A real interface has many local structures, and this is only one.", "method": "Plane-wave PAW DFT in our DFT code, with waves that fade out about a cutoff of 510 eV and end at 561, the one k-point (¼, ¼, ¼) and 0.01 eV of Gaussian smearing. A model of springs sketched routes for this step, with its possible partners and the sides from which they meet. PET-MAD and another learned potential followed those, and proposed 4 routes. The meta-GGA r²SCAN took a single point at each one's top, and relaxed the ends of each, with all atoms free in a fixed lattice. It ran a climbing-image nudged elastic band of five inner images on 3 of them, and the one with about the lowest top is given, with a preference for the named bonds and for low ends. The screened hybrid HSE06 then relaxed that route's ends and band again. The values in the double range-separated hybrid HISS and the long-range corrected hybrid LC-ωPBE are single points on HSE06's structures. The values in r²SCAN+rVV10 and the GGA RPBE are single points on r²SCAN's structures. The periodic images of each stage's fitted dipole are removed by this study's own model of layered dielectrics. Every functional's start, top and end were solved with a search for lower electronic states. This is one step at one site of one model, and another mechanism can be lower. The energies have no vibrations, tunnelling or temperature.", "known_errors": "Against 10 measured activation energies of H₂'s reaction with dangling bonds and of the H's loss, with zero-point terms, HSE06 was 0.35 eV off on average (16% of their size). That missed our marks, but beat predicting no change between like cases. The others' mean misses were: HISS 0.36 eV (17%), r²SCAN 0.39 eV (18%). At the Si and Ge of a channel, its barriers counted from H₂ in the gas were on average 0.33 eV too low (21%), and its energies to free an H atom 0.48 eV too high (18%). Some of the measured barriers count from H₂ dissolved in the oxide, which could move that first error by 0.1 eV (6%) either way. Those are all in Si, SiGe, SiC or SiO₂, and no other material's, passivant's or step's energy was checked. In 162 cases drawn at random, a wider search from another seed found a top over 0.1 eV lower in r²SCAN for 11, by up to 1.05 eV (65% of its barrier). In 124 cases, VASP's r²SCAN barrier on the same structures differed by 0.01 eV on average (0.9%). A site alone was relaxed once from the clean stack's structure, with no search for lower forms. ", "notes": ["In HSE06 and r²SCAN the step between the relaxed ends differs from its name, as Si1–N252 is bonded at both ends.", "In HSE06 the program warned that an end may lie above its minimum, which would make the barrier from it too low."], "conventions": "The reaction energy is the end's less the start's. Each is this route's own local minimum, with the reactants or the products side by side, and their lowest form can lie well under it. Atoms keep their numbers in the clean stack, but for added ones and the site's own H, which follow those, and z runs across the layers. Each near atom is given in one periodic image, so a bond may cross the cell's edge. An IAO charge is an atom's charge in our DFT code's intrinsic atomic orbitals.", "bonds_in_HSE06": {"broken": ["N252–H255"]}, "barrier_eV": {"HSE06": 1.78, "HISS": 1.82, "LC-ωPBE": 1.67, "r²SCAN": 1.71, "r²SCAN+rVV10": 1.7, "RPBE": 1.73}, "reverse_barrier_eV": {"HSE06": 0.54, "HISS": 0.76, "LC-ωPBE": 0.71, "r²SCAN": 0.56, "r²SCAN+rVV10": 0.57, "RPBE": 0.33}, "reaction_energy_eV": {"HSE06": 1.24, "HISS": 1.06, "LC-ωPBE": 0.96, "r²SCAN": 1.15, "r²SCAN+rVV10": 1.14, "RPBE": 1.4}, "eV over the neutral dangling bond alone and NH₃ in the gas": {"start": {"HSE06": -0.42, "HISS": -0.42, "LC-ωPBE": -0.31, "r²SCAN": -0.6, "r²SCAN+rVV10": -0.87, "RPBE": 0.14}, "top": {"HSE06": 1.36, "HISS": 1.39, "LC-ωPBE": 1.35, "r²SCAN": 1.11, "r²SCAN+rVV10": 0.83, "RPBE": 1.88}, "end": {"HSE06": 0.82, "HISS": 0.64, "LC-ωPBE": 0.65, "r²SCAN": 0.55, "r²SCAN+rVV10": 0.26, "RPBE": 1.54}}, "agreement_of_the_functionals": {"spread_of_the_barrier": "0.15 eV, or 8% of HSE06's barrier", "all_give_the_reaction_energy_one_sign": true}, "paths": {"HSE06": {"distance_along_it_angstrom": [0.0, 1.21, 2.02, 3.72, 5.38, 6.82, 7.91], "uncorrected_energy_eV": [0.0, 0.34, 1.76, 1.37, 1.25, 1.18, 1.21], "lengths_angstrom": {"Si1–N252": [1.89, 1.89, 1.74, 1.67, 1.68, 1.68, 1.68], "N252–H255": [1.02, 1.02, 1.31, 2.65, 3.96, 4.76, 4.95]}}, "r²SCAN": {"distance_along_it_angstrom": [0.0, 1.03, 1.99, 3.08, 4.33, 5.56, 6.86], "uncorrected_energy_eV": [0.0, 0.23, 1.69, 1.33, 1.19, 1.17, 1.13], "lengths_angstrom": {"Si1–N252": [1.9, 1.89, 1.74, 1.69, 1.68, 1.68, 1.68], "N252–H255": [1.02, 1.02, 1.31, 2.23, 2.96, 3.9, 4.91]}}}, "hydrogen's_vibrations_in_r²SCAN": {"moving_atoms_with_all_others_held": ["H255"], "harmonic_modes_per_cm": {"start": [1102, 1276, 3248], "top": ["797i", 1026, 1331], "end": [185, 210, 486]}, "zero_point_energy_to_add_eV": {"barrier": {"H": -0.203, "D": -0.143}, "reverse_barrier": {"H": 0.091, "D": 0.065}, "reaction_energy": {"H": -0.294, "D": -0.208}}}, "rates": {"about": "Estimates as (kT/h) exp(−barrier/kT), with any zero-point term above, and with no entropy or tunnelling. They are for atoms that already lie as at that end, so the supply of a reactant isn't in them. A barrier under 0.15 eV has none, nor has a path with no top between its ends, or an end that is held or that lies over a dip. The isotope ratio is from the harmonic partition functions of the modes above. An error of 0.1 eV is a factor of 18 at 125 °C, and of 6 at 400 °C.", "forward at 125 °C": {"log10_per_second": {"HSE06": -7.0, "HISS": -7.5, "LC-ωPBE": -5.7, "r²SCAN": -6.2, "r²SCAN+rVV10": -6.0, "RPBE": -6.4}, "spread_in_decades": 1.8, "rate_over_that_with_D_for_every_moving_H": 5.6}, "forward at 400 °C": {"log10_per_second": {"HSE06": 1.3, "HISS": 1.0, "LC-ωPBE": 2.2, "r²SCAN": 1.9, "r²SCAN+rVV10": 1.9, "RPBE": 1.7}, "spread_in_decades": 1.2, "rate_over_that_with_D_for_every_moving_H": 2.8}, "reverse at 125 °C": {"log10_per_second": {"HSE06": 4.9, "HISS": 2.1, "LC-ωPBE": 2.8, "r²SCAN": 4.7, "r²SCAN+rVV10": 4.6, "RPBE": 7.6}, "spread_in_decades": 5.5, "rate_over_that_with_D_for_every_moving_H": 0.8}, "reverse at 400 °C": {"log10_per_second": {"HSE06": 8.4, "HISS": 6.8, "LC-ωPBE": 7.1, "r²SCAN": 8.3, "r²SCAN+rVV10": 8.2, "RPBE": 10.0}, "spread_in_decades": 3.2, "rate_over_that_with_D_for_every_moving_H": 1.1}}, "electrons_in_HSE06": {"gap of 4H-SiC, eV": 3.13, "start": {"iao_charges": {"N252": -0.71, "H253": 0.33, "H254": 0.33, "H255": 0.33, "Si1": 1.1}, "hirshfeld_spins": {"Si1": 0.19, "Si21": 0.09, "Si17": 0.07, "Si33": 0.07}, "localised orbitals over the valence edge of 4H-SiC": [{"eV": 2.71, "spin": "up", "filling": 1.0, "largest_shares": {"Si1": 0.19, "Si21": 0.08, "C8": 0.06, "Si17": 0.06}}]}, "top": {"iao_charges": {"N252": -0.76, "H253": 0.33, "H254": 0.32, "H255": 0.08, "Si1": 1.28}, "hirshfeld_spins": {"Si176": 0.2, "H255": 0.2, "N252": 0.18, "O193": 0.1}, "localised orbitals over the valence edge of 4H-SiC": [{"eV": 2.43, "spin": "up", "filling": 1.0, "largest_shares": {"H255": 0.34, "N252": 0.14, "Si176": 0.11, "O193": 0.1}}]}, "end": {"iao_charges": {"N252": -0.93, "H253": 0.31, "H254": 0.3, "H255": 0.03, "Si1": 1.3}, "hirshfeld_spins": {"H255": 0.77}, "localised orbitals over the valence edge of 4H-SiC": [{"eV": -1.83, "spin": "up", "filling": 1.0, "largest_shares": {"H255": 0.47}}, {"eV": 4.28, "spin": "down", "filling": 0.0, "largest_shares": {"H255": 0.48}}]}}, "ends_in_HSE06": {"start": [{"atom": "N252", "bonds_angstrom": {"H254": 1.016, "H255": 1.021, "H253": 1.022, "Si1": 1.894}, "bond_angles_degrees": [106.8, 107.6, 107.7, 108.8, 112.3, 113.3]}, {"atom": "H253", "bonds_angstrom": {"N252": 1.022}}, {"atom": "H254", "bonds_angstrom": {"N252": 1.016}}, {"atom": "H255", "bonds_angstrom": {"N252": 1.021}}, {"atom": "Si1", "bonds_angstrom": {"N2": 1.76, "C20": 1.871, "N252": 1.894, "C8": 1.919}, "bond_angles_degrees": [96.5, 97.9, 102.0, 113.8, 114.8, 124.3]}], "end": [{"atom": "N252", "bonds_angstrom": {"H254": 1.003, "H253": 1.005, "Si1": 1.679}, "bond_angles_degrees": [111.8, 116.0, 121.3]}, {"atom": "H253", "bonds_angstrom": {"N252": 1.005}}, {"atom": "H254", "bonds_angstrom": {"N252": 1.003}}, {"atom": "H255", "bonds_angstrom": {}}, {"atom": "Si1", "bonds_angstrom": {"N252": 1.679, "N2": 1.77, "C20": 1.907, "C8": 1.924}, "bond_angles_degrees": [106.3, 106.3, 108.3, 108.4, 111.2, 116.4]}]}, "near_atoms_in_HSE06_angstrom": {"start": {"H255": [-1.2, -0.01, -0.22], "N252": [-1.45, -0.57, 0.6], "H254": [-1.29, -1.54, 0.36], "H253": [-2.45, -0.45, 0.76], "Si1": [-0.42, -0.15, 2.13], "O229": [-0.48, 0.35, -1.94], "Si177": [0.67, -0.78, -2.0], "C8": [1.24, -1.03, 1.76], "O245": [-0.02, -2.11, -1.37], "N2": [-0.66, 1.6, 2.06], "O210": [-2.88, 1.97, 0.44], "Si178": [-1.53, 0.98, -3.0], "O239": [-2.17, 2.16, -2.13], "Si11": [-2.24, 2.31, 1.93], "C20": [-1.5, -1.0, 3.4], "Si21": [2.02, -0.34, 3.43], "Si17": [0.31, 2.13, 3.44], "N6": [-0.51, -3.58, 2.08], "O197": [-3.8, -1.39, -1.6], "O207": [-3.26, -2.84, 0.61], "O192": [-2.22, -3.49, -1.7], "Si179": [-3.51, -2.85, -0.98], "O249": [-0.67, 1.54, -4.25], "Si29": [-3.26, -0.34, 3.44], "O242": [2.25, 4.03, -1.04], "O202": [3.58, 2.13, -2.62], "N16": [-4.3, -0.95, 2.13], "Si33": [-0.56, -0.35, 4.94], "Si173": [3.2, 3.7, -2.32], "O208": [2.59, 4.41, -3.63]}, "top, those over 0.1 Å from the start": {"H255": [0.0, 0.0, 0.0], "N252": [-1.16, -0.46, 0.42], "H254": [-1.2, -1.4, 0.06], "H253": [-1.92, 0.13, 0.1], "Si1": [-0.52, -0.23, 2.02], "O229": [-0.34, 0.38, -2.11], "Si177": [0.81, -0.75, -2.08], "C8": [1.19, -1.02, 1.88], "O245": [0.11, -2.08, -1.44], "N2": [-0.65, 1.52, 2.15], "O192": [-2.14, -3.42, -1.65], "O249": [-0.7, 1.57, -4.35]}, "end, those over 0.1 Å from the start": {"H255": [0.89, 2.59, -2.6], "N252": [-1.35, -0.57, 0.48], "H254": [-1.36, -1.53, 0.2], "H253": [-2.2, -0.1, 0.23], "Si1": [-0.55, -0.22, 1.91], "O249": [-0.74, 1.52, -4.33], "O242": [2.31, 4.1, -0.99]}}, "other_routes_in_r²SCAN": ["Its top lies 0.04 eV over the given one's, and in it Si1–N252 doesn't change as named.", "Its top lies 0.04 eV over the given one's, and in it Si1–N252 doesn't change as named."], "run_times": ["r²SCAN relaxation in our DFT code (251 atoms): 35 s on 16 vCPUs (AMD EPYC).", "r²SCAN single point with a search for lower states in our DFT code, 5 runs (250 to 254 atoms): 76 to 571 s each on 16 vCPUs (AMD EPYC, AMD EPYC 9755, Intel Xeon).", "sketches of the reaction's routes from a model of springs: 4 s on 2 vCPUs (Intel Xeon).", "searches for saddles and their ends with a learned potential, and not DFT (254 atoms): 43 s on one shared H100.", "r²SCAN single point in our DFT code, 4 runs (254 atoms): 58 to 144 s each on 16 vCPUs (AMD EPYC, Intel Xeon).", "r²SCAN relaxation of a reaction's end in our DFT code, 9 runs (250 to 254 atoms): 68 to 382 s each on 16 vCPUs (AMD EPYC, AMD EPYC 9755, Intel Xeon).", "search of the reaction's routes with the learned potential PET-MAD (254 atoms): 859 s on 16 vCPUs (AMD EPYC).", "r²SCAN elastic band in our DFT code, 3 runs (254 atoms): 2,969 to 4,456 s each on 16 vCPUs (AMD EPYC 9755, Intel Xeon, Intel Xeon Platinum 8259CL).", "HSE06 relaxation in our DFT code (251 atoms): 246 s on 16 vCPUs (AMD EPYC).", "HSE06 single point with a search for lower states in our DFT code, 2 runs (250 to 251 atoms): 24 to 25 s each on one H200.", "HSE06 relaxation of a reaction's end in our DFT code, 2 runs (254 atoms): 461 to 1,364 s each on 16 vCPUs (AMD EPYC, Intel Xeon).", "HSE06 elastic band in our DFT code (254 atoms): 10,669 s on 32 vCPUs (Intel Xeon).", "HSE06 single point with a search for lower states in our DFT code, 3 runs (254 atoms): 812 to 989 s each on 16 vCPUs (AMD EPYC, Intel Xeon).", "HSE06 relaxation of a reaction's end in our DFT code (250 atoms): 14 s on one H200.", "HISS single point with a search for lower states in our DFT code, 3 runs (254 atoms): 1,194 to 2,196 s each on 16 vCPUs (AMD EPYC 9755, Intel Xeon).", "HISS single point with a search for lower states in our DFT code, 2 runs (250 to 251 atoms): 45 to 59 s each on one H200.", "RPBE single point with a search for lower states in our DFT code, 5 runs (250 to 254 atoms): 72 to 238 s each on 16 vCPUs (AMD EPYC, AMD EPYC 9755, Intel Xeon).", "r²SCAN+rVV10 single point with a search for lower states in our DFT code, 5 runs (250 to 254 atoms): 129 to 400 s each on 16 vCPUs (AMD EPYC, Intel Xeon, Intel Xeon 6975P-C).", "LC-ωPBE single point with a search for lower states in our DFT code, 3 runs (254 atoms): 2,980 to 8,936 s each on 16 vCPUs (AMD EPYC 9R45, Intel Xeon).", "LC-ωPBE single point with a search for lower states in our DFT code, 2 runs (250 to 251 atoms): 67 to 68 s each on one H200.", "r²SCAN displacements of hydrogen in our DFT code, 3 runs (254 atoms): 278 to 485 s each on 16 vCPUs (AMD EPYC, Intel Xeon)."]}